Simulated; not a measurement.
{"formula": "BaSe2", "space_group": "C2/c", "property": "point defect", "of": {"defect": "As on Se's site"}, "method": {"name": "r²SCAN+rVV10 supercell at one k-point, searched from several starting structures in PBEsol, corrected for its size, and set against HSE06's band edges", "program": "VASP 6.6.1, with our DFT code for the band edges and the permittivity, and pydefect 0.10.1 for the correction", "known_error": "Twenty-four acceptors' levels were 0.26 eV from measured ones on average, and mostly too deep; formation energies were 0.5 eV off for Schottky and Frenkel pairs, nearly all in halides, and a like calculation of neutral oxygen vacancies was 0.8 eV off."}, "notes": ["Charges from +1 to −1 were calculated, in a supercell of 48 atoms whose images lie 9.9 Å apart. There, at one mean-value k-point, away from Γ, VASP relaxed ten defect structures with PBEsol, and then, with r²SCAN+rVV10, the best at each charge that the defect held. A relaxation stops, often at its first step in the second functional, once it is predicted to gain under 4 meV more in the first or 8 meV in the second, and that gain is counted. One that runs out of steps may have up to 50 meV left. The size correction (after Kumagai and Oba) uses a static permittivity of 8.4 to 13.5 by axis."], "caution": "Some of these results are doubtful; see the notes after them.", "structure": {"cell": {"a": 9.775, "b": 4.915, "c": 9.314, "beta": 117.87}, "sites": [["Ba", "4e", 0, 0.1279, 0.25], ["Se", "8f", 0.1567, 0.3711, 0.0271]], "relaxed_in": "r²SCAN+rVV10", "starting_structure": "a measured one from the Crystallography Open Database"}, "values": {"host_band_gap_eV": 1.64, "stable_charges": [1, 0, -1], "transition_levels": [{"charges": "+1/0", "above_valence_band_eV": 0.28, "below_conduction_band_eV": 1.36}, {"charges": "0/-1", "above_valence_band_eV": 1.15, "below_conduction_band_eV": 0.49}], "formation_energy_with_fermi_level_at_valence_band_top_eV": {"+1": 1.35, "0": 1.64, "-1": 2.78}, "formation_energy_with_fermi_level_in_mid_gap_eV": 1.64, "growth_for_these_energies": {"favours_the_defect": "most", "chemical_potentials_from_elements_at_0_K_eV": {"As": -0.5, "Se": -0.14}, "in_equilibrium_with": ["the phases into which the crystal would decompose, in its place", "solid BaSe from the Materials Project", "solid BaSe₃ from the Materials Project", "solid Ba₂As₂Se₅ from the Materials Project"]}, "unpaired_electrons": {"+1": 0, "0": 1, "-1": 0}, "capture_of_a_carrier": {"charge_before": -1, "captures": "hole", "zero_phonon_line_eV": 1.15, "relaxation_energy_eV": 0.41, "mean_phonon_energy_meV": 17, "huang_rhys_factor": 24.2, "classical_barrier_to_nonradiative_capture_eV": 0.34, "emission_peak_if_radiative_eV": 0.74, "emission_width_at_300_K_eV": 0.35}}, "ground_state": {"method": "r²SCAN+rVV10", "program": "our DFT code", "energy_above_hull_meV_per_atom": 11, "magnetic_order": "none"}, "notes_on_the_results": {"notes": ["Aligned by the mean electrostatic potential, HSE06's valence-band top lies 0.34 eV below r²SCAN+rVV10's, and its conduction-band bottom 0.30 eV above r²SCAN+rVV10's, whose gap is 1.00 eV with the supercell's settings. Unless it is said below, a deep level stays put while those edges move, so its depth changes by that edge's shift.", "At a charge of −1, it has 2 Se at 2.44 to 2.47 Å, where Se had 1 Se at 2.42 Å, and lies 0.8 Å off the site, and one Se atom has moved 1.0 Å towards the defect's site. At a charge of 0, with one unpaired electron and 54% of the atoms' spin on one As, it has 2 Se at 2.37 Å, where Se had 1 Se at 2.42 Å, and lies 0.9 Å off the site, and one Se atom has moved 1.1 Å towards the defect's site. At a charge of +1, it has 2 Se at 2.36 Å, where Se had 1 Se at 2.42 Å, and lies 1.3 Å off the site, and one Se atom has moved 1.2 Å towards the defect's site.", "These energies put the crystal 11 meV per atom above its competing phases of other formulas, which is within the functional's error, so it is taken as level with them, which narrows the chemical potentials' range or fixes them.", "At a charge of −1 the defect can capture a hole from the valence-band top, which frees 1.15 eV. The atoms then move, by 4.7 amu^½ Å in mass-weighted distance, and give 0.41 eV to phonons, so the emission peaks at 0.74 eV. Of that relaxation, 0.12 eV is the correction for the cell's size, mostly for the ions' polarisation beyond it. The motion and its forces are only those within the cell. By the forces that set off that motion, the phonons' mean energy is 17 meV, and so the Huang–Rhys factor is 24. That makes the band 0.19 eV wide at half its height in the cold, and 0.35 eV at 300 K. The two states' parabolas cross 0.34 eV up, which is the classical barrier to capture without light. Any error in HSE06's gap passes into these energies. Stiff modes rule the phonons' mean energy, so the Huang–Rhys factor is a lower bound. In our tests in GaN, this method's emission peaks were 0.15 to 0.9 eV too low.", "The level (+1/0) lies inside r²SCAN's own valence band, and would leave the gap if it moved with that edge to HSE06's. Only the nearest neighbours are listed, so longer bonds may be left out.", "The remaining notes are on the crystal's structure and ground state.", "At its size, the gap in r²SCAN+rVV10 is typically 20 to 40% too narrow, by our tests, and can be under half the real one."]}, "run_times": {"this_property": ["Our DFT code, r²SCAN single point, 2 runs (6 atoms): 7 s (60 k-points) and 14 s (240 k-points) on 4 vCPUs (AMD EPYC).", "Our DFT code, r²SCAN single point with band energies, 5 runs (6 atoms): from 6 s (60 k-points, bands at 15 k-points) to 15 s (60 k-points, bands at 103 k-points) on 4 vCPUs (AMD EPYC), summing to 53 s.", "Our DFT code, HSE06 single point with band energies (6 atoms, 81 k-points, bands at 7 k-points): 2.0 min on 16 vCPUs (AMD EPYC).", "Our DFT code, r²SCAN DFPT Γ-point phonons, permittivity and Born charges with their ground state (6 atoms, 120 k-points, 800-point k-mesh for the density and further k-points of its own for the field's response): 2.3 min on 16 vCPUs (AMD EPYC).", "pydefect, finite-size charge corrections, 10 runs: 2 to 3 s each on 4 vCPUs, summing to 26 s.", "Its runs, timed or not, include those on the perfect crystal, and any on an element, but not those behind its hull of competing phases."]}}